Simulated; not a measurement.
{"formula": "HoPt3", "space_group": "Pm-3m", "property": "plasma frequency and Fermi velocity", "method": {"name": "r²SCAN", "program": "Our DFT code and BoltzTraP2 26.3.1", "known_error": "In our tests on 28 metals, its plasma frequencies missed the measured ones by 13% in the median and were mostly too high, most of all in the magnets Fe and FeSn, at 1.7 and 2.6 times the measured."}, "notes": ["BoltzTraP2 interpolated the bands from 728 irreducible k-points. The sums over the Fermi surface are at 300 K, without spin–orbit coupling. The plasma frequency is Drude's, unscreened. All electrons are taken to have one mean free path λ, which isn't calculated. Correlations that make electrons heavier are left out.", "The remaining notes are on the crystal's structure and ground state.", "Ho is calculated as trivalent, with its 4f electrons held in the core, so their moment and levels are left out. Its PAW file is pslibrary's, regenerated with an added f projector that was set by agreement with VASP.", "The ground state's values with spin–orbit coupling are our DFT code's without it, plus the changes that VASP finds in r²SCAN, since our DFT code can't add it with our PAW files that hold 4f electrons in the core."], "values": {"plasma_frequency_eV": 4.98, "rms_fermi_velocity_1e5_m_per_s": 4.67, "resistivity_times_mean_free_path_1e-16_ohm_m2": 10.7}, "structure": {"cell": {"a": 4.076}, "sites": [["Ho", "1a", 0, 0, 0], ["Pt", "3c", 0, 0.5, 0.5]], "relaxed_in": "r²SCAN", "starting_structure": "a measured one from the Crystallography Open Database"}, "ground_state": {"method": "r²SCAN", "program": "our DFT code", "energy_above_hull_meV_per_atom": 0, "magnetic_order_without_4f_moments": "none"}, "notes_on_the_results": {"notes": ["On their own k-mesh, these sums have 0.74 states per eV and atom at the Fermi level."]}, "run_times": {"this_property": ["Our DFT code, r²SCAN single point with band energies, 7 runs (4 atoms, 686 k-points): from 7 s (bands at 55 k-points) to 13 s (bands at 320 k-points) on 4 vCPUs (AMD EPYC), summing to 72 s.", "BoltzTraP2, band interpolation and Boltzmann transport, 4 runs (4 atoms, 5 bands): from 19 s (140 irreducible k-points) to 23 s (280 irreducible k-points) on 4 vCPUs (AMD EPYC), summing to 84 s.", "Together these used 10 vCPU-minutes."]}}